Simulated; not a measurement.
{"formula": "BaCo2In9", "space_group": "P6/mmm", "property": "Bader charges", "method": {"name": "r²SCAN, with Bader's analysis of the density", "program": "our DFT code", "known_error": "In our tests on over 100 crystals, our DFT code's and VASP's mean charges of an element differed by 0.01 e in the median, and by about 0.3 e at most, in perchlorates, where our DFT code's match a calculation with all the electrons."}, "notes": ["Sites are numbered by element in the order of the structure's list, and are given only where an element's atoms differ by 0.05 e or more.", "A Bader charge is not an oxidation state: in a salt it's usually smaller, and in an alloy it also counts how the atoms share the space.", "Our own script averages the atoms' charges, and gives any maximum of the density on a bond between two like atoms of a non-metal or metalloid to those atoms.", "Electrons between the atoms, as in an electride, count as an atom's unless the density has a maximum there.", "The remaining notes are on the crystal's structure and ground state.", "r²SCAN puts the magnetic metals Cr, Fe and Co too low in energy beside many of their compounds, so one that has been made can seem unstable, most of all where that element is among its competing phases."], "values": {"mean_charges_e": {"Ba": 1.28, "Co": -0.55, "In": -0.02}, "charges_of_unlike_sites_e": {"In1": 0.11, "In2": -0.08}, "mean_basin_volumes_Å3": {"Ba": 30.8, "Co": 15.4, "In": 24.5}}, "structure": {"cell": {"a": 8.693, "c": 4.307}, "sites": [["Ba", "1a", 0, 0, 0], ["Co", "2c", "1/3", "2/3", 0], ["In", "3f", 0.5, 0, 0], ["In", "6m", 0.2105, 0.421, 0.5]], "relaxed_in": "r²SCAN", "starting_structure": "a calculated one, made by putting other elements into a structure from the Materials Project or the Crystallography Open Database and relaxing it with the learned potential PET-OMat"}, "ground_state": {"method": "r²SCAN", "program": "our DFT code", "energy_above_hull_meV_per_atom": 15, "magnetic_order": "none"}, "run_times": {"this_property": ["Our DFT code, r²SCAN single point with Bader charges (12 atoms, 432 k-points): 59 s on 4 vCPUs (AMD EPYC)."]}}